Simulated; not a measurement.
{"formula": "Cu2HgSnTe2S2", "space_group": "C2", "property": "surface energy and work function", "of": {"face": "(1 1 0)", "terminations": ["half a plane of Hg, with Te at 0.68 Å beneath it as cut", "half a plane of Hg, with S at 0.51 Å beneath it as cut"]}, "method": {"name": "r²SCAN+rVV10 on a slab", "program": "dft", "known_error": "In our r²SCAN tests, work functions were 0.2 eV too low on average and up to 0.7 (37 faces of 16 crystals), and five elements' mean surface energies within 21% of measurement; compounds' are untested."}, "notes": ["The surface stress is rough: in our test on one face of a metal, it went from 0.8 to 1.9 N/m with the mesh and the thickness.", "The cut leaves half of one plane on each side, and a face that ends in a whole plane can have very different values.", "The cut breaks 2.6 Cu–S (2.27 Å), 2.6 Cu–Te (2.60 Å), 2.6 Hg–S (2.61 Å) and 2.6 Hg–Te (2.79 Å) bonds per nm², for the two new faces together.", "The slab's two sides differ, so its energy and stress are their means, and any pair of numbers is in the order of the terminations.", "The slab is bare and stoichiometric. A learned potential (PET-OMat) chose its cut and starting positions, from which r²SCAN+rVV10 relaxed it, with its middle held. A reconstruction may have been missed, and no other thickness was tried.", "The values leave out spin–orbit coupling.", "The remaining notes are on the crystal's structure and ground state.", "r²SCAN+rVV10 puts Cu's and Ag's filled d levels too high, so such a compound's gap is typically 0.6 to 1.1 eV too narrow, and can close."], "caution": "Some of these results are doubtful; see the notes after them.", "values": {"mean_surface_energy_J_per_m2": 0.51, "work_function_eV": null, "mean_tensile_surface_stress_averaged_over_directions_N_per_m": 0.0, "outer_atoms_move_out_from_slab_middle_A": [{"Hg": -0.96}, {"Hg": -1.06}]}, "structure": {"cell": {"a": 12.928, "b": 5.87, "c": 5.886, "beta": 116}, "sites": [["Cu", "4c", 0.2498, 0, 0.3033], ["Hg", "2a", 0, 0.4863, 0], ["Sn", "2b", 0, 0.0386, 0.5], ["Te", "4c", 0.1473, 0.763, 0.8891], ["S", "4c", 0.1383, 0.251, 0.3928]], "relaxed_in": "r²SCAN+rVV10", "starting_structure": "a calculated one from the Open Quantum Materials Database", "slab": {"atoms": 48, "thickness_A": 15.7, "surface_cell": {"a": 7.1, "b": 11.06, "gamma": 102.5}}}, "ground_state": {"method": "r²SCAN+rVV10", "program": "dft", "energy_above_hull_meV_per_atom": 53, "magnetic_order": "none"}, "notes_on_the_results": {"notes": ["The crystal has next to no gap, but the slab has one of 0.30 eV, and its Fermi level is taken at the middle of that. So its levels are unreliable, and aren't given as values.", "Relaxing moves Hg atoms by up to 1.2 Å, so the values are of a face that has rearranged, and may no longer end as it was cut.", "Another cut of this face gives 0.57 J/m², as the mean of its two sides."]}, "run_times": {"this_property": ["The learned potential PET-OMat, first guess at the structure, which DFT may not use (8 atoms): 9 s on 4 vCPUs (AMD EPYC).", "The learned potential PET-OMat, screening and relaxations of candidate slabs, 3 runs (at most 112 atoms): from 65 s (1 face) to 5.8 min (14 faces) on 16 vCPUs (AMD EPYC), summing to 8.6 min.", "r²SCAN+rVV10 relaxation in a fixed cell, 2 runs (cell with vacuum): 6 s (24 atoms, 49 k-points, 5 steps) and 15 s (48 atoms, 21 k-points, 13 steps) on one H100 GPU.", "r²SCAN+rVV10 single point, 2 runs: 2.3 min (8 atoms, 1,200 k-points) and 5.4 min (24 atoms, 100 k-points, cell with vacuum) on 4 vCPUs.", "r²SCAN+rVV10 single point, 2 runs: 76 s (16 atoms, 650 k-points) and 3.7 min (48 atoms, 50 k-points, cell with vacuum) on 16 vCPUs.", "r²SCAN+rVV10 single point with band energies (24 atoms, 100 k-points, bands at 28 k-points, cell with vacuum): 6 s on one H100 GPU.", "r²SCAN+rVV10 relaxation in a fixed cell, 5 runs (cell with vacuum): from 81 s (24 atoms, 42 k-points, 9 steps) to 2.7 min (48 atoms, 24 k-points, 6 steps) on 16 vCPUs, summing to 11 min.", "r²SCAN+rVV10 single point, 9 runs: from 45 s (8 atoms, 1,040 k-points) to 4.6 min (48 atoms, 40 k-points, cell with vacuum) on 16 vCPUs, summing to 17 min.", "r²SCAN+rVV10 single point with band energies, 3 runs (48 atoms, cell with vacuum): from 2.0 min (50 k-points, bands at 18 k-points) to 4.0 min (40 k-points, bands at 17 k-points) on 16 vCPUs, summing to 8.6 min.", "Together these used 14 vCPU-hours and 27 s of an H100.", "These runs were for 7 cuts of its faces together."]}}